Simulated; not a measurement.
{"formula": "Mg3Pt12Ge", "space_group": "P4/mmm", "property": "plasma frequency and Fermi velocity", "method": {"name": "r²SCAN", "program": "The DFT code and BoltzTraP2 26.3.1", "known_error": "In our tests on 28 metals, its plasma frequencies missed the measured ones by 13% in the median and were mostly too high, most of all in the magnets Fe and FeSn, at 1.7 and 2.6 times the measured."}, "notes": ["BoltzTraP2 interpolated the bands from 1377 irreducible k-points. The sums over the Fermi surface are at 300 K, without spin–orbit coupling. The plasma frequency is Drude's, unscreened. All electrons are taken to have one mean free path λ, which isn't calculated. Correlations that make electrons heavier are left out."], "values": {"plasma_frequency_eV": 4.51, "rms_fermi_velocity_1e5_m_per_s": 3.78, "resistivity_times_mean_free_path_1e-16_ohm_m2": 10.0, "lowest_plasma_frequency_eV": 3.69, "highest_plasma_frequency_eV": 4.87, "resistivity_times_mean_free_path_along_best_axis_1e-16_ohm_m2": 8.68, "resistivity_times_mean_free_path_along_worst_axis_1e-16_ohm_m2": 14.4}, "structure": {"cell": {"a": 3.92, "c": 15.767}, "sites": [["Mg", "1a", 0, 0, 0], ["Mg", "2g", 0, 0, 0.2491], ["Pt", "1c", 0.5, 0.5, 0], ["Pt", "1d", 0.5, 0.5, 0.5], ["Pt", "2h", 0.5, 0.5, 0.2503], ["Pt", "4i", 0, 0.5, 0.1249], ["Pt", "4i", 0, 0.5, 0.3749], ["Ge", "1b", 0, 0, 0.5]], "relaxed_in": "r²SCAN", "starting_structure": "a calculated one from the Alexandria database"}, "ground_state": {"method": "r²SCAN", "program": "dft", "energy_above_hull_meV_per_atom": 21, "magnetic_order": "none"}, "notes_on_the_results": {"notes": ["The plasma frequency is 4.87 eV in the ab plane and 3.69 along c, with a root mean square of 4.51. On their own k-mesh, these sums have 0.83 states per eV and atom at the Fermi level.", "The resistivity times λ is 8.68 × 10⁻¹⁶ Ω m² in the ab plane and 14.4 along c, with a harmonic mean of 10.0."]}, "run_times": {"this_property": ["r²SCAN single point with band energies, 10 runs (16 atoms, 196 k-points): from 7 s (bands at 98 k-points) to 66 s (bands at 688 k-points) on 16 vCPUs, summing to 4.8 min.", "BoltzTraP2, band interpolation and Boltzmann transport, 5 runs (16 atoms): from 3 s (14 bands, 44 irreducible k-points) to 17 s (14 bands, 1,377 irreducible k-points) on 4 vCPUs, summing to 37 s.", "Together these used 80 vCPU-minutes."]}}